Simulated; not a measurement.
{"formula": "Ca2AgSb", "space_group": "P4/mmm", "property": "orbital make-up of the electronic states", "method": {"name": "r²SCAN+rVV10, with Löwdin's projections of the states", "program": "our DFT code", "known_error": "In our tests on 61 crystals, our DFT code and VASP agreed within 0.05 eV on a centre and 1 point on a share nine times in ten, but another choice of orbitals often changes a share by 10 to 60% of itself, and typically moves a centre by 0.1 eV, or by 0.3 for an early metal's d and 0.7 for a metal's p."}, "notes": ["Our DFT code projects the states on free atoms' orbitals, made orthogonal by Löwdin's method, and our own script averages over energy, so counts and shares are approximate.", "A shell's centre is the mean energy of the middle 80% of its filled states, over all its element's atoms, and its marks are the means around their 10% and 90% points. Its count includes its share of the bonds, so a formally empty shell has one too.", "Energies are from the Fermi level, and states are counted down to −12 eV, or −17 for Sb 5s and Sb 5p. A shell may have gaps between its marks, so its centre is a mean and needn't be a level. Weight in a distant band can pull a mark far out, and the centre too.", "Densities of states are of both spins, and are converged to about 5%, except beside narrow peaks and in dips. Those at the Fermi level are averaged over about 0.1 eV, so beside a steep edge they take in its tail.", "The rest of the states lies in shells that aren't named, such as most elements' outer s, or in no orbital, as between the atoms. Most metals' empty p shells aren't projected on, so their neighbours' counts and shares take in part of that weight.", "The empty d shell of Ca is projected on for the shares, and not for the counts.", "The d shell of Ca is wide enough to take in part of the neighbours' states, so its weight at the Fermi level can be too high.", "These states are calculated without spin–orbit coupling, which would split Sb 5p."], "structure": {"cell": {"a": 5.091, "c": 4.028}, "sites": [["Ca", "2e", 0, 0.5, 0.5], ["Ag", "1a", 0, 0, 0], ["Sb", "1c", 0.5, 0.5, 0]], "relaxed_in": "r²SCAN+rVV10", "starting_structure": "a calculated one from the Alexandria database"}, "values": {"filled_shells": {"Ag 4d": {"electrons_per_atom": 9.9, "centre_eV": -4.65, "lower_mark_eV": -4.8, "upper_mark_eV": -4.4}, "Sb 5s": {"electrons_per_atom": 1.8, "centre_eV": -9.09, "lower_mark_eV": -9.5, "upper_mark_eV": -6.3}, "Sb 5p": {"electrons_per_atom": 4.8, "centre_eV": -2.11, "lower_mark_eV": -4.0, "upper_mark_eV": -0.5}}, "states_at_the_fermi_level_per_eV_per_atom": 0.26, "mean_states_per_eV_per_atom_in_ranges_from_the_fermi_level": {"−1.5 to 0 eV": 0.47, "−0.3 to 0 eV": 0.4, "0 to 0.3 eV": 0.17, "0 to 1.5 eV": 0.28}, "shares_at_the_fermi_level_percent": {"Sb 5p": 38, "Ca 3d": 30, "Ag 4d": 2, "Sb 5s": 1, "the rest": 29}, "states_at_the_fermi_level_per_eV_per_atom_of_its_element": {"Ca 3d": 0.16, "Ag 4d": 0.021, "Sb 5s": 0.009, "Sb 5p": 0.4}}, "ground_state": {"method": "r²SCAN+rVV10", "program": "our DFT code", "energy_above_hull_meV_per_atom": 137, "magnetic_order": "none"}, "notes_on_the_results": {"notes": ["Within 1.5 eV of the Fermi level the density of states, per eV and atom and averaged over about 0.1 eV, is highest (0.66) at −0.45 eV. It stays above half of that from −0.97 to −0.08 eV. Within 1.5 eV of the Fermi level it is lowest (0.14) at +0.35 eV.", "The remaining notes are on the crystal's structure and ground state.", "Another structure of this formula, one built by analogy with a form of Ca₂AuSb, in space group Fm-3m, lies 31 meV per atom below the crystal."]}, "run_times": {"this_property": ["Our DFT code, r²SCAN+rVV10 single point with density of states, 2 runs (4 atoms, 441 k-points, 2,704-point k-mesh for the density of states): 29 to 30 s each on 4 vCPUs (Intel Xeon).", "Of these, the runs added for the analysis of the shells (methods run: r²SCAN+rVV10) used 1.9 vCPU-minutes.", "Of these, the runs added for the analysis of the Fermi level (methods run: r²SCAN+rVV10) used 2.0 vCPU-minutes.", "A calculation may also rest on runs that weren't added for it."]}}